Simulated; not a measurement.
{"formula": "Ac2AgIrO8", "space_group": "P-1", "property": "Mössbauer parameters", "of": {"nucleus": "193Ir"}, "method": {"name": "r²SCAN", "program": "dft", "known_error": "These runs use the DFT code's usual PAW data, as the ground state did."}, "notes": ["The hyperfine field rests on the calculated magnetic order, leaves out its orbital and dipolar parts, which can be as large, and isn't given as a value. It has hardly been tested at this nucleus, and may be several times off.", "Spin–orbit coupling is left out, which can move the gradients at and beside Ir. In our tests it moved some heavy elements' by next to nothing, and Bi's in Bi₂Se₃ by over half.", "The gradients are those of the magnetic state, whose order, uneven filling of the orbitals or slight distortion can give a site a gradient or an asymmetry that the structure's symmetry forbids.", "The gradient at Ir depends on how its open d shell is filled, which spin–orbit coupling, left out here, can change. In our tests on four salts of Fe with nearly degenerate d orbitals, the splittings were mostly 1.6 to 3 times too large.", "The remaining notes are on the crystal's structure and ground state.", "Without a U, r²SCAN can turn an insulating oxide or halide with moments into a metal.", "The magnetic orders were compared without spin–orbit coupling, which is strong on Ir, and can change which is lowest.", "r²SCAN can give a metal moments that are too large, or that the real one lacks, and can choose the wrong order."], "structure": {"cell": {"a": 4.404, "b": 5.428, "c": 7.209, "alpha": 84.51, "beta": 87.71, "gamma": 84.33}, "sites": [["Ag", "1a", 0, 0, 0], ["Ac", "2i", 0.3015, 0.485, 0.7546], ["Ir", "1b", 0, 0, 0.5], ["O", "2i", 0.2086, 0.0112, 0.7419], ["O", "2i", 0.2123, 0.2491, 0.3769], ["O", "2i", 0.2183, 0.6626, 0.0613], ["O", "2i", 0.2952, 0.7526, 0.4388]], "relaxed_in": "r²SCAN", "starting_structure": "a calculated one from the Alexandria database"}, "values": {"sites": {"Ir": {"isomer_shift_mm_per_s": 1.39, "quadrupole_splitting_mm_per_s": 2.63, "Vzz_1e21_V_per_m2": 16.1, "asymmetry": 0.59, "Vzz_axis": "towards a neighbouring O", "contact_hyperfine_field_T": null}}}, "ground_state": {"method": "r²SCAN", "program": "dft", "energy_above_hull_meV_per_atom": 72, "magnetic_order": "antiferromagnetic"}, "notes_on_the_results": {"notes": ["The parameters are for atoms at rest. Velocities are for the γ ray of 73 keV. The splitting has the sign of eQVzz, for the ground level's tabulated quadrupole moment Q of +751 mb (Stone, IAEA, INDC(NDS)-0833, 2021).", "At Ir the calculation gives a contact hyperfine field of size 41.5 T.", "By Löwdin's projections in the DFT code, Ir's d orbitals hold 6.50 electrons, and dxy + dx²−y² − (dxz + dyz)/2 − dz² is −0.32, with z along the axis of Vzz. These counts move charge from anions to cations, so they compare only between sites with like neighbours, and to about 0.03 electron. A positive imbalance makes Vzz more positive, but uneven p orbitals, which aren't counted, often outweigh it.", "The isomer shift is against Ir metal, from the density at the nucleus by a straight line that is fitted to the measured shifts of 7 sites. So few sites make the known error itself unsure, and five of them are complex ions, which we calculated in salts of our own choice.", "The remaining notes are on the crystal's structure and ground state.", "We don't give the band gap with spin–orbit coupling, which is in doubt."]}, "run_times": {"this_property": ["r²SCAN single point with electric field gradients (24 atoms, 588 k-points, spin-polarised): 4.8 min on 16 vCPUs (Intel Xeon).", "r²SCAN single point with electric field gradients on a coarser k-mesh as a check (24 atoms, 270 k-points, spin-polarised): 2.8 min on 16 vCPUs (Intel Xeon).", "r²SCAN single point (24 atoms, 288 k-points, spin-polarised): 4.0 min on 16 vCPUs (Intel Xeon).", "Together these used 3.1 vCPU-hours."]}}